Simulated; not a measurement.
{"formula": "ZrMnSi", "space_group": "P-62m", "property": "optical response and colour of a metal", "method": {"name": "r²SCAN", "program": "dft", "known_error": "In our tests on 21 metals, its reflectance near 633 nm missed the measured one by 4 percentage points in the median, but by 19 to 28 in copper, TiN and AuAl₂, and in an earlier test by 38 in VN."}, "notes": ["The spectrum is that of independent particles, without local fields or spin–orbit coupling. The free electrons' damping isn't calculated, but taken as 0.1 eV. The transitions between bands are smeared by 0.1 eV, and their lifetimes, which would smooth peaks and dips, are left out.", "A reflectance is a flat surface's at normal incidence, and the colour is that of its mirror reflection in daylight. They and ε are means over polarisations. The film is free-standing and has that mean ε, and the sunlight is AM1.5G. The sphere is far smaller than the wavelength, and a value for a range is a mean over photon energy. The dip is the lowest clear local minimum from 390 to 750 nm, and its place is only rough.", "These are the figures of the magnetic order that is given, and can change much with that order. The plasma energy and colour can be far off if the moments are false.", "The lowest plasmon is taken as the first energy at which ε₁ rises through zero with an ε₂ under 2, or under 5 if that zero is sharp. The strongest peak of energy loss can lie far higher. Over 8 eV ε₁ often grazes zero, so the plasmon can be many eV wide, and another zero could have counted. Its energy hasn't been tested against measurement.", "The remaining notes are on the crystal's structure and ground state.", "r²SCAN can give a metal moments that are too large, or that the real one lacks, and can choose the wrong order.", "r²SCAN's large moments on Mn made several metals' volumes over 5% too large in our tests."], "caution": "The crystal's structure or ground state is in some doubt; see the notes after the results.", "values": {"unscreened_plasma_energy_of_free_electrons_eV": 2.14, "least_unscreened_plasma_energy_over_polarisations_eV": 1.61, "polarisation_of_plasmon_and_onset": "along c", "lowest_plasmon_eV": 17.89, "interband_onset_eV": null, "reflectance_percent": {"450 nm": 44, "550 nm": 53, "633 nm": 54, "650 nm": 54}, "permittivity_at_633_nm": {"ε1": 3.2, "ε2": 24}, "dip_in_reflectance": {"wavelength_nm": 440, "reflectance_percent": 43}, "interband_ε2": {"0.5 eV": 45, "0.75 eV": 37, "1 eV": 34, "1.25 eV": 25, "1.5 eV": 24, "2 eV": 23, "3 eV": 14, "5 eV": 10}, "colour_CIELAB": {"L*": 77, "a*": 0, "b*": 9, "C*": 9}, "sunlight_absorbed_by_an_opaque_piece_percent": 47, "daylight_through_a_10_nm_film_percent": 24, "width_of_hyperbolic_range_eV": 0.0, "absorption_of_a_small_sphere_in_water_um2_per_um3": {"400 to 700 nm": 15, "700 to 1350 nm": 4.5}, "mean_interband_ε2_from_800_to_2500_nm": 32}, "structure": {"cell": {"a": 6.693, "c": 3.783}, "sites": [["Zr", "3f", 0.4141, 0, 0], ["Mn", "3g", 0.7575, 0, 0.5], ["Si", "1a", 0, 0, 0], ["Si", "2d", "1/3", "2/3", 0.5]], "relaxed_in": "r²SCAN", "starting_structure": "a calculated one from the Open Quantum Materials Database"}, "ground_state": {"method": "r²SCAN", "program": "dft", "energy_above_hull_meV_per_atom": 10, "magnetic_order": "ferromagnetic"}, "notes_on_the_results": {"notes": ["The free electrons' plasma energy is 2.14 eV (1.6 across c and 2.9 along c). The plasmon is given for light polarised along c, where the crystal conducts best. That polarisation's ε₁ first rises through zero at 0.43 eV, but with an ε₂ of 63 that is too damped to count as a plasmon. The lowest zero that is sharp, or has little loss, is the plasmon at 17.89 eV.", "For light polarised along c, the ε₂ of the transitions between bands is already over 1 at 0.3 eV, the lowest energy that is looked at, so no onset is given. A clear window, in which it stays under 1 just above the plasmon, is looked for only where the plasmon lies under 5 eV.", "At 633 nm, depending on the polarisation, it reflects 55% across c and 52% along c, a contrast of 3 points.", "The absorption of a small sphere of it in water has no strong, clear peak between 0.5 and 5 eV, but rises to 44 μm² per μm³ by 5 eV. The sphere's plasmon needs ε₁ near −3.5 and a small ε₂.", "From 4.92 eV to 5.91 eV, ε₁ is negative for one polarisation and positive for another, and that is the widest of several such stretches. But to count as hyperbolic it has to be larger in size than ε₂ in both, and no such range is 0.05 eV wide. Within that stretch it comes nearest at 5.06 eV, where ε is 1.1 + 9.0i across c and −1.4 + 12i along c.", "The remaining notes are on the crystal's structure and ground state.", "The crystal lies 10 meV per atom above another structure of this formula, one from the Materials Project in space group Pnma."]}, "run_times": {"this_property": ["r²SCAN single point with independent-particle optics (9 atoms, 832 k-points, 126 bands, k·p interpolation between the k-points, spin-polarised): 2.8 min on 4 vCPUs (AMD EPYC)."]}}